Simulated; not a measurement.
{"formula": "RbSnS3", "space_group": "P-1", "property": "Bader charges", "method": {"name": "r²SCAN+rVV10, with Bader's analysis of the density", "program": "our DFT code", "known_error": "In our tests on over 100 crystals, our DFT code's and VASP's mean charges of an element differed by 0.01 e in the median, and by about 0.3 e at most, in perchlorates, where our DFT code's match a calculation with all the electrons."}, "notes": ["Sites are numbered by element in the order of the structure's list, and are given only where an element's atoms differ by 0.05 e or more.", "A Bader charge is not an oxidation state: in a salt it's usually smaller, and in an alloy it also counts how the atoms share the space.", "Our own script averages the atoms' charges, and gives any maximum of the density on a bond between two like atoms of a non-metal or metalloid to those atoms.", "The values leave out spin–orbit coupling.", "The remaining notes are on the crystal's structure and ground state.", "The gap in r²SCAN+rVV10 is typically 20 to 30% too narrow, by our tests."], "structure": {"cell": {"a": 6.694, "b": 6.616, "c": 7.761, "alpha": 94.58, "beta": 115.9, "gamma": 109.68}, "sites": [["Rb", "2i", 0.2385, 0.1875, 0.3652], ["Sn", "2i", 0.2249, 0.5227, 0.9247], ["S", "2i", 0.1723, 0.6212, 0.6077], ["S", "2i", 0.2358, 0.6933, 0.2195], ["S", "2i", 0.3266, 0.205, 0.9451]], "relaxed_in": "r²SCAN+rVV10", "starting_structure": "a calculated one, made by putting other elements into a structure from the Materials Project or the Crystallography Open Database and relaxing it with the learned potential PET-OMat"}, "values": {"mean_charges_e": {"Rb": 0.84, "Sn": 1.63, "S": -0.82}, "charges_of_unlike_sites_e": {"S1": -0.52, "S2": -0.98, "S3": -0.97}, "mean_basin_volumes_Å3": {"Rb": 28.6, "Sn": 16.6, "S": 31.6}}, "ground_state": {"method": "r²SCAN+rVV10", "program": "our DFT code", "energy_above_hull_meV_per_atom": 9, "magnetic_order": "none"}, "run_times": {"this_property": ["Our DFT code, r²SCAN+rVV10 single point with Bader charges (10 atoms, 150 k-points): 15 s on 16 vCPUs (Intel Xeon)."]}}